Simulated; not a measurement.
{"formula": "Ba2RhPtSn4", "space_group": "Amm2", "property": "electric field gradients and quadrupole couplings", "method": {"name": "r²SCAN", "program": "dft", "known_error": "These runs use's own PAW data, which differ from the ground state's."}, "notes": ["The gradients are for atoms at rest. Vzz is the tensor's principal value of largest size. A coupling is the size of eQVzz/h, for the isotope's tabulated quadrupole moment Q (Stone, IAEA, INDC(NDS)-0833, 2021). A site's number counts its element's sites in the structure's order.", "Spin–orbit coupling is left out, which can move the gradients at and beside Pt and Sn. In our tests it moved some heavy elements' by next to nothing, and Bi's in Bi₂Se₃ by over half.", "We haven't compared a gradient at Pt with measurement, so the known error doesn't cover it."], "caution": "Some of these results are doubtful; see the notes after them.", "structure": {"cell": {"a": 7.733, "b": 4.412, "c": 12.744}, "sites": [["Ba", "2a", 0, 0, 0], ["Ba", "2b", 0.5, 0, 0.1064], ["Rh", "2a", 0, 0, 0.2701], ["Pt", "2b", 0.5, 0, 0.8345], ["Sn", "4c", 0.1941, 0, 0.7185], ["Sn", "4c", 0.2986, 0, 0.385]], "relaxed_in": "r²SCAN", "starting_structure": "a calculated one from the Open Quantum Materials Database"}, "values": {"sites": {"Ba1": {"Vzz_1e21_V_per_m2": -10.6, "asymmetry": 0.87, "isotope": "137Ba", "quadrupole_coupling_size_MHz": 60.3, "highest_NQR_line_MHz": 33.7}, "Ba2": {"Vzz_1e21_V_per_m2": -9.17, "asymmetry": 0.92, "isotope": "137Ba", "quadrupole_coupling_size_MHz": 52.3, "highest_NQR_line_MHz": 29.6}, "Rh": {"Vzz_1e21_V_per_m2": -3.11, "asymmetry": 0.45}, "Pt": {"Vzz_1e21_V_per_m2": 10.0, "asymmetry": 0.94, "Vzz_axis": "along c"}, "Sn1": {"Vzz_1e21_V_per_m2": 12.0, "asymmetry": 0.53}, "Sn2": {"Vzz_1e21_V_per_m2": 5.68, "asymmetry": 0.01}}}, "ground_state": {"method": "r²SCAN", "program": "dft", "energy_above_hull_meV_per_atom": 3, "magnetic_order": "none"}, "notes_on_the_results": {"notes": ["By Löwdin's projections in the DFT code, Pt's d orbitals hold 9.08 electrons, and dxy + dx²−y² − (dxz + dyz)/2 − dz² is −0.12, with z along the axis of Vzz. These counts move charge from anions to cations, so they compare only between sites with like neighbours, and to about 0.03 electron. A positive imbalance makes Vzz more positive, but uneven p orbitals, which aren't counted, often outweigh it.", "The gradient at Pt is what is left of large parts that cancel.", "At Ba1, Ba2, Rh, Sn1 and Sn2, a coarser mesh of k-points may change the gradient by up to a quarter, or by 0.04 × 10²¹ V/m² where it is small.", "Where the asymmetry is near 1, Vzz's sign and axis say little."]}, "run_times": {"this_property": ["r²SCAN single point with electric field gradients (8 atoms, 1,920 k-points): 3.7 min on 4 vCPUs (Intel Xeon).", "r²SCAN single point with electric field gradients on a coarser k-mesh as a check (8 atoms, 900 k-points): 2.2 min on 4 vCPUs (Intel Xeon).", "r²SCAN single point (8 atoms, 384 k-points): 68 s on 4 vCPUs (AMD EPYC).", "Together these used 28 vCPU-minutes."]}}